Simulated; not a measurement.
{"step": "a step that breaks Hf266–F290 and forms Si4–F290, which the search gave in place of Si• + HF → Si–F + H", "site": "a dangling bond on Si, backed by one Ge, one O and one Si", "place": "0.4 Å into the Si₀.₅Ge₀.₅ from interface 4, the lower (001) face of Si₀.₅Ge₀.₅ under SiO₂", "stack": "HfO₂/SiO₂ on Si₀.₅Ge₀.₅(001)", "model": "The clean cell has 289 atoms and is 10.9 × 10.9 Å in the plane. It repeats 16 Å of Si₀.₅Ge₀.₅, 6 Å of amorphous SiO₂, 10 Å of amorphous HfO₂ and 6 Å of amorphous SiO₂, with no vacuum. The cell is a periodic stack of 16 Å of Si₀.₅Ge₀.₅(001), at Si's r²SCAN lattice in the plane, and 10 Å of amorphous HfO₂, of about 9.5 g/cm³, with 6 Å of amorphous SiO₂ between them on each side. The alloy is ordered, and its outermost plane on each face is all Si. The channel's two faces have 24 Si–O and 4 Si–H bonds, and 2 Si–Si between their own atoms. The film has just enough oxygen to close every shell. The learned potentials NEP89 and PET-MAD melted the film and cooled it over about 160 ps, with restraints that kept the faces' chosen bonds, the layers and a small dipole, and kept it from crystallising. It was chosen from several such quenches for a clean gap and a weak field in the channel, in r²SCAN, as HfO₂/SiO₂ on Si(001), whose elements were then changed. r²SCAN made and undid 12 defects in it, to let it settle, and relaxed its atoms and its period. A real interface has many local structures, and this is only one model.", "method": "Plane-wave PAW DFT in our DFT code, with waves that fade out about a cutoff of 510 eV and end at 561, the one k-point (¼, ¼, ¼) and 0.01 eV of Gaussian smearing. A model of springs sketched routes for this step, with its possible partners and the sides from which they meet. PET-MAD and another learned potential followed those, and proposed 7 routes. The meta-GGA r²SCAN took a single point at each one's top, and relaxed the ends of each, with all atoms free in a fixed lattice. It ran a climbing-image nudged elastic band of five inner images on 1 of them. The screened hybrid HSE06 then relaxed that route's ends and band again. The values in the double range-separated hybrid HISS and the long-range corrected hybrid LC-ωPBE are single points on HSE06's structures. The values in r²SCAN+rVV10 and the GGA RPBE are single points on r²SCAN's structures. The periodic images of each stage's fitted dipole are removed by this study's own model of layered dielectrics. Every functional's start, top and end were solved with a search for lower electronic states. This is one step at one site of one model, and another mechanism can be lower. The energies have no vibrations, tunnelling or temperature.", "known_errors": "Against 10 measured activation energies of H₂'s reaction with dangling bonds and of the H's loss, with zero-point terms, HSE06 was 0.35 eV off on average (16% of their size). That missed our marks, but beat predicting no change between like cases. The others' mean misses were: HISS 0.36 eV (17%), r²SCAN 0.39 eV (18%). At the Si and Ge of a channel, its barriers counted from H₂ in the gas were on average 0.33 eV too low (21%), and its energies to free an H atom 0.48 eV too high (18%). Some of the measured barriers count from H₂ dissolved in the oxide, which could move that first error by 0.1 eV (6%) either way. Those are all in Si, SiGe, SiC or SiO₂, and no other material's, passivant's or step's energy was checked. In 162 cases drawn at random, a wider search from another seed found a top over 0.1 eV lower in r²SCAN for 11, by up to 1.05 eV (65% of its barrier). In 124 cases, VASP's r²SCAN barrier on the same structures differed by 0.01 eV on average (0.9%). A site alone was relaxed once from the clean stack's structure, with no search for lower forms. ", "notes": ["The path was begun for the named step, so a more direct one between these ends can be much lower.", "In HSE06 and r²SCAN the step between the relaxed ends differs from its name, as F290–H291 is parted at both ends.", "In HSE06 and r²SCAN the H that is given off ends bonded to O155, and not as a free atom.", "In r²SCAN another route's start, with the reactants placed otherwise, lies 0.52 eV under this one's, so the barrier from there is that much higher.", "In r²SCAN another route's end, with the products placed otherwise, lies 0.81 eV under this one's, so the barrier from there is that much higher."], "conventions": "The reaction energy is the end's less the start's. Each is this route's own local minimum, with the reactants or the products side by side, and their lowest form can lie well under it. Atoms keep their numbers in the clean stack, but for added ones and the site's own H, which follow those, and z runs across the layers. Each near atom is given in one periodic image, so a bond may cross the cell's edge. An IAO charge is an atom's charge in our DFT code's intrinsic atomic orbitals.", "bonds_in_HSE06": {"broken": ["Hf266–F290"], "formed": ["Si4–F290"]}, "barrier_eV": {"HSE06": 1.59, "HISS": 1.77, "LC-ωPBE": 1.8, "r²SCAN": 1.63, "r²SCAN+rVV10": 1.64, "RPBE": 1.35}, "reverse_barrier_eV": {"HSE06": 0.78, "HISS": 1.0, "LC-ωPBE": 1.02, "r²SCAN": 0.8, "r²SCAN+rVV10": 0.8, "RPBE": 0.62}, "reaction_energy_eV": {"HSE06": 0.81, "HISS": 0.77, "LC-ωPBE": 0.78, "r²SCAN": 0.83, "r²SCAN+rVV10": 0.84, "RPBE": 0.73}, "eV over the neutral dangling bond alone and HF in the gas": {"start": {"HSE06": -1.8, "HISS": -1.96, "LC-ωPBE": -1.9, "r²SCAN": -1.99, "r²SCAN+rVV10": -2.15, "RPBE": -1.41}, "top": {"HSE06": -0.21, "HISS": -0.19, "LC-ωPBE": -0.11, "r²SCAN": -0.36, "r²SCAN+rVV10": -0.51, "RPBE": -0.06}, "end": {"HSE06": -0.99, "HISS": -1.19, "LC-ωPBE": -1.13, "r²SCAN": -1.16, "r²SCAN+rVV10": -1.3, "RPBE": -0.68}}, "eV over the neutral passivated site alone and a free H atom": {"start": {"HSE06": -1.52, "HISS": -1.54, "LC-ωPBE": -1.44, "r²SCAN": -1.64, "r²SCAN+rVV10": -1.73, "RPBE": -1.38}, "top": {"HSE06": 0.07, "HISS": 0.22, "LC-ωPBE": 0.36, "r²SCAN": -0.01, "r²SCAN+rVV10": -0.09, "RPBE": -0.03}, "end": {"HSE06": -0.71, "HISS": -0.78, "LC-ωPBE": -0.66, "r²SCAN": -0.81, "r²SCAN+rVV10": -0.89, "RPBE": -0.64}}, "reaction_energy_between_the_separated_parts_eV": {"HSE06": -0.28, "HISS": -0.41, "LC-ωPBE": -0.46, "r²SCAN": -0.35, "r²SCAN+rVV10": -0.41, "RPBE": -0.03}, "agreement_of_the_functionals": {"spread_of_the_barrier": "0.45 eV, or 28% of HSE06's barrier", "all_give_the_reaction_energy_one_sign": true}, "paths": {"HSE06": {"distance_along_it_angstrom": [0.0, 0.93, 2.06, 3.04, 3.85, 4.78, 5.49], "uncorrected_energy_eV": [0.0, 0.52, 1.34, 1.62, 1.16, 0.82, 0.82], "lengths_angstrom": {"Si4–F290": [4.0, 3.78, 3.11, 2.09, 1.65, 1.61, 1.6], "Hf266–F290": [1.93, 2.07, 2.97, 3.54, 4.1, 4.64, 4.63], "F290–H291": [2.34, 1.51, 0.97, 1.16, 1.92, 2.62, 2.7]}}, "r²SCAN": {"distance_along_it_angstrom": [0.0, 0.78, 1.62, 2.44, 3.2, 4.16, 5.12], "uncorrected_energy_eV": [0.0, 0.29, 1.22, 1.41, 1.66, 1.06, 0.83], "lengths_angstrom": {"Si4–F290": [4.0, 3.87, 3.45, 2.89, 2.11, 1.64, 1.61], "Hf266–F290": [1.93, 2.0, 2.49, 3.21, 3.55, 4.23, 4.62], "F290–H291": [2.35, 1.74, 1.02, 0.98, 1.17, 2.08, 2.69]}}}, "rates": {"about": "Estimates as (kT/h) exp(−barrier/kT), with any zero-point term above, and with no entropy or tunnelling. They are for atoms that already lie as at that end, so the supply of a reactant isn't in them. A barrier under 0.15 eV has none, nor has a path with no top between its ends, or an end that is held or that lies over a dip. The isotope ratio is from the harmonic partition functions of the modes above. An error of 0.1 eV is a factor of 18 at 125 °C, and of 6 at 400 °C.", "forward at 125 °C": {"log10_per_second": {"HSE06": -7.2, "HISS": -9.5, "LC-ωPBE": -9.9, "r²SCAN": -7.7, "r²SCAN+rVV10": -7.8, "RPBE": -4.2}, "spread_in_decades": 5.7}, "forward at 400 °C": {"log10_per_second": {"HSE06": 1.2, "HISS": -0.1, "LC-ωPBE": -0.3, "r²SCAN": 0.9, "r²SCAN+rVV10": 0.9, "RPBE": 3.0}, "spread_in_decades": 3.3}, "reverse at 125 °C": {"log10_per_second": {"HSE06": 3.0, "HISS": 0.3, "LC-ωPBE": 0.0, "r²SCAN": 2.8, "r²SCAN+rVV10": 2.8, "RPBE": 5.1}, "spread_in_decades": 5.1}, "reverse at 400 °C": {"log10_per_second": {"HSE06": 7.3, "HISS": 5.7, "LC-ωPBE": 5.5, "r²SCAN": 7.2, "r²SCAN+rVV10": 7.2, "RPBE": 8.5}, "spread_in_decades": 3.0}}, "electrons_in_HSE06": {"gap of Si₀.₅Ge₀.₅, eV": 0.74, "start": {"iao_charges": {"F290": -0.52, "H291": 0.42, "Si4": 0.54}, "hirshfeld_spins": {"Si4": 0.59}, "localised orbitals over the valence edge of Si₀.₅Ge₀.₅": [{"eV": -0.74, "spin": "up", "filling": 1.0, "largest_shares": {"Si4": 0.31, "Si10": 0.07, "Ge15": 0.06}}, {"eV": 0.94, "spin": "down", "filling": 0.0, "largest_shares": {"Si4": 0.38, "Si10": 0.07, "Ge15": 0.06}}]}, "top": {"iao_charges": {"F290": -0.54, "H291": 0.41, "Si4": 0.68}, "hirshfeld_spins": {"Si4": 0.47, "Ge15": 0.1, "Si10": 0.07, "F290": 0.07}, "localised orbitals over the valence edge of Si₀.₅Ge₀.₅": [{"eV": 0.13, "spin": "up", "filling": 1.0, "largest_shares": {"Si4": 0.35, "Ge15": 0.12, "F290": 0.07, "Si10": 0.07}}]}, "end": {"iao_charges": {"F290": -0.54, "H291": 0.41, "Si4": 1.14}, "hirshfeld_spins": {"Hf266": 0.7}, "localised orbitals over the valence edge of Si₀.₅Ge₀.₅": [{"eV": 1.04, "spin": "up", "filling": 1.0, "largest_shares": {"Hf266": 0.58}}]}}, "ends_in_HSE06": {"start": [{"atom": "F290", "bonds_angstrom": {"Hf266": 1.931}}, {"atom": "H291", "bonds_angstrom": {"O155": 0.967}}, {"atom": "Si4", "bonds_angstrom": {"O110": 1.667, "Si10": 2.335, "Ge15": 2.375}, "bond_angles_degrees": [105.2, 105.7, 112.2]}], "end": [{"atom": "F290", "bonds_angstrom": {"Si4": 1.599}}, {"atom": "H291", "bonds_angstrom": {"O155": 0.965}}, {"atom": "Si4", "bonds_angstrom": {"F290": 1.599, "O110": 1.641, "Si10": 2.325, "Ge15": 2.366}, "bond_angles_degrees": [103.5, 106.3, 106.5, 112.2, 113.3, 114.0]}]}, "near_atoms_in_HSE06_angstrom": {"start": {"H291": [-0.18, -0.55, 0.14], "F290": [1.19, 0.67, -1.31], "O155": [-0.6, -1.03, -0.59], "O110": [0.02, -0.65, 2.19], "Si203": [-1.64, -2.26, -0.09], "Si4": [1.15, 0.47, 2.69], "Hf266": [0.34, -0.41, -2.67], "O113": [-1.2, -2.77, 1.38], "O187": [-0.82, 1.35, -3.04], "O180": [-3.1, -1.66, 0.15], "Si3": [-0.92, -1.91, 2.75], "O157": [-1.51, -3.4, -1.18], "O145": [0.85, -2.48, -2.59], "O184": [-1.45, -1.23, -3.21], "O192": [2.71, -0.99, -3.0], "Si224": [-1.2, 2.87, -2.67], "Si10": [-0.05, 2.03, 3.95], "O267": [0.31, 3.5, -2.79], "O152": [2.31, 3.92, -0.11], "O219": [0.61, 0.04, -4.66], "Ge15": [2.72, -0.73, 4.0], "O134": [3.64, 1.42, -3.33], "Si185": [3.91, 3.59, -0.08], "O115": [4.24, 3.13, 1.43], "Ge19": [-1.32, 0.58, 5.37], "Ge20": [1.46, -2.11, 5.52]}, "top, those over 0.1 Å from the start": {"H291": [0.0, 0.0, 0.0], "F290": [0.54, 0.91, 0.49], "O155": [-0.43, -0.86, -0.69], "O110": [0.07, -0.67, 2.35], "Si203": [-1.46, -2.08, -0.12], "Si4": [1.16, 0.56, 2.46], "Hf266": [0.21, -0.55, -2.73], "O113": [-1.07, -2.67, 1.33], "O187": [-0.66, 1.32, -2.9], "O180": [-2.95, -1.52, 0.11], "O157": [-1.41, -3.26, -1.19], "O184": [-1.47, -1.29, -3.31], "O192": [2.62, -0.92, -2.88], "O219": [0.54, -0.03, -4.7], "Ge15": [2.7, -0.65, 3.92]}, "end, those over 0.1 Å from the start": {"F290": [1.72, 1.01, 1.37], "Hf266": [0.34, -0.51, -2.78]}}, "other_routes_in_r²SCAN": ["Its start relaxed to quite another structure."], "in_a_second_code_eV": {"about": "r²SCAN single points on the same structures, over the start and uncorrected.", "VASP 6.6.1": {"top": 1.7, "end": 0.86}, "our DFT code": {"top": 1.66, "end": 0.83}}, "run_times": ["r²SCAN relaxation in our DFT code (289 atoms): 192 s on 16 vCPUs (AMD EPYC).", "r²SCAN single point with a search for lower states in our DFT code, 3 runs (288 to 289 atoms): 224 to 392 s each on 32 vCPUs (AMD EPYC, Intel Xeon).", "searches for saddles and their ends with a learned potential, and not DFT (290 atoms): 36 s on one shared H100.", "r²SCAN single point in our DFT code, 7 runs (290 atoms): 104 to 379 s each on 32 vCPUs (AMD EPYC, Intel Xeon).", "r²SCAN relaxation of a reaction's end in our DFT code, 11 runs (288 to 290 atoms): 303 to 1,720 s each on 32 vCPUs (AMD EPYC, AMD EPYC 9755, Intel Xeon).", "search of the reaction's routes with the learned potential PET-MAD (290 atoms): 1,062 s on 16 vCPUs (AMD EPYC).", "r²SCAN relaxation of a reaction's end in our DFT code, 4 runs (290 atoms): 27 to 39 s each on one H100.", "r²SCAN elastic band in our DFT code (290 atoms): 306 s on one H100.", "r²SCAN single point with a search for lower states in our DFT code, 3 runs (290 atoms): 22 to 42 s each on one H100.", "r²SCAN relaxation of a reaction's end in our DFT code (289 atoms): 379 s on 16 vCPUs (Intel Xeon).", "HSE06 relaxation in our DFT code (289 atoms): 46 s on one H200.", "HSE06 single point with a search for lower states in our DFT code (289 atoms): 80 s on one H200.", "HSE06 relaxation of a reaction's end in our DFT code, 4 runs (288 to 290 atoms): 23 to 153 s each on one H100.", "HSE06 elastic band in our DFT code (290 atoms): 1,280 s on one H100.", "HSE06 single point with a search for lower states in our DFT code, 5 runs (288 to 290 atoms): 69 to 112 s each on one H100.", "HISS single point with a search for lower states in our DFT code, 5 runs (288 to 290 atoms): 85 to 160 s each on one H100.", "HISS single point with a search for lower states in our DFT code (289 atoms): 98 s on one H200.", "RPBE single point with a search for lower states in our DFT code, 3 runs (290 atoms): 19 to 30 s each on one H100.", "RPBE single point with a search for lower states in our DFT code, 3 runs (288 to 289 atoms): 172 to 256 s each on 32 vCPUs (AMD EPYC, Intel Xeon).", "r²SCAN+rVV10 single point with a search for lower states in our DFT code, 3 runs (290 atoms): 23 to 49 s each on one H100.", "r²SCAN+rVV10 single point with a search for lower states in our DFT code, 3 runs (288 to 289 atoms): 162 to 359 s each on 32 vCPUs (AMD EPYC, Intel Xeon).", "LC-ωPBE single point with a search for lower states in our DFT code, 6 runs (288 to 290 atoms): 150 to 279 s each on one H100."]}